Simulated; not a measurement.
{"material": "Al₀.₂₅Ga₀.₇₅N/In₀.₂₅Al₀.₃₁₂₅Ga₀.₄₃₇₅N on GaN(0001)", "family": "junctions of wurtzite nitrides and oxides", "design": {"substrate": "GaN", "face": "0001", "first": "Al0.25Ga0.75N", "second": "In0.25Al0.3125Ga0.4375N"}, "junction": "Al₀.₂₅Ga₀.₇₅N/In₀.₂₅Al₀.₃₁₂₅Ga₀.₄₃₇₅N on GaN(0001)", "substrate": "GaN", "face": "0001", "method": "VASP. Each layer is strained to the substrate's lattice and relaxed in r²SCAN+rVV10. Its band edges are HSE06's, plus the shift that spin–orbit coupling gives the valence edge in r²SCAN. A superlattice of the two, relaxed in r²SCAN, lines them up. An alloy's conduction edge is the centre of its lowest unfolded valley.", "check_against_measurements": {"summary": "Against ten measured wurtzite junctions, all with GaN or ZnO as one side, changes in the barrier for holes were worse than predicting none. That comes from ScAlN on GaN, which missed a second-hand value (Jin et al., 2020, as quoted by Lonergan et al., 2026) by 0.79 eV. Our DFT code gives the same barrier within 0.01, and the cause is unchecked. Scandium was left out of these rules after that was seen. The other nine missed by 0.07 on average, where their measured barriers average only 0.11 and none is over 0.25, so they miss the bar too. Of four barriers for electrons, two came out at about half the measured value, and one at over twice it. Larger barriers are unchecked, and the gaps weren't scored.", "properties": {"barrier for electrons": {"bar": "missed, with only four measured junctions against the six needed, which were 0.18 eV off on barriers that average 0.33", "least_change_taken_as_resolved": "0.35 eV"}, "barrier for holes": {"bar": "missed, with an error in a change of 0.25 eV, or 0.09 without one junction with scandium, where predicting no change has 0.17 and the bar is half of that", "least_change_taken_as_resolved": "0.35 eV"}}, "failed": {"barrier for holes, counting one junction with scandium, which was then left out of the family": "an error in a change of 0.25 eV, against a bar of 0.09 and 0.17 for predicting no change"}}, "limits": "The atoms are at rest and the interfaces abrupt. Each layer is taken as coherent and uniform, whether or not it could be grown so. This method's gaps are mostly too small, by up to about 0.3 eV in cubic III–V compounds, 0.5 in cubic II–VI ones and 0.9 in ZnO, so it can close a narrow gap that is really open. On this polar face the layers' polarisation gives them fields. The barriers are the steps at the interfaces, without those. An alloy's small cell can split its top valence bands without any strain, which lifts its valence edge. The small cell also mixes the valleys, so the conduction edge can lie 0.3 eV above the cell's lowest level, and is then uncertain by about 0.1. The line-up is the mean over two cuts of the alloy's cell, of which the first is shown.", "definition": "A barrier is the step in energy that a carrier meets in passing from the first layer into the second, as the mean of the superlattice's two interfaces. For electrons it is the second layer's conduction edge less the first's, and for holes the first layer's valence edge less the second's.", "barriers_eV": {"HSE06": {"electrons": -0.608, "holes": -0.173}, "HSE06 with spin–orbit coupling": {"electrons": -0.608, "holes": -0.171}}, "alignment_as_calculated": "of type I, with both carriers in the second layer, though its smaller barrier is near enough to zero for the method's error to change the type", "fields_along_0001_in_the_superlattices_layers_MV_per_cm": [2.6, -2.3], "first_layer": {"material": "Al0.25Ga0.75N", "cell": "one special quasirandom structure of 32 atoms", "unstrained_a_by_Vegards_law_A": 3.162, "mean_strain_in_plane_percent": 0.63, "strain_along_growth_axis_percent": -0.18, "mean_tensile_stress_in_plane_GPa": 3.1, "mean_bond_lengths_A": {"Al–N": 1.901, "Ga–N": 1.952}, "band_gap_eV": {"HSE06": 3.684, "HSE06 with spin–orbit coupling": 3.683}, "HSE06_valleys_above_conduction_edge_eV": {"Γ": [0.0], "U": [1.89, 1.89, 1.88], "K": [2.65], "M": [2.69, 2.66, 2.66]}, "r2SCAN_splitting_of_top_two_valence_bands_by_strain_and_the_cells_low_symmetry_eV": 0.035, "structure_before_relaxing": {"cell_A": [[6.364, 0.0, 0.0], [-3.182, 5.511, 0.0], [0.0, 0.0, 10.217]], "symbols": ["Al", "N", "Ga", "N", "Ga", "N", "Ga", "N", "Ga", "N", "Al", "N", "Ga", "N", "Ga", "N", "Ga", "N", "Ga", "N", "Al", "N", "Ga", "N", "Ga", "N", "Ga", "N", "Al", "N", "Ga", "N"], "positions_A": [[0.0, 1.837, 1.277], [0.0, 1.837, 3.193], [1.591, 0.919, 3.831], [1.591, 0.919, 0.639], [0.0, 1.837, 6.386], [0.0, 1.837, 8.302], [1.591, 0.919, 8.94], [1.591, 0.919, 5.747], [-1.591, 4.593, 1.277], [-1.591, 4.593, 3.193], [0.0, 3.674, 3.831], [0.0, 3.674, 0.639], [-1.591, 4.593, 6.386], [-1.591, 4.593, 8.302], [0.0, 3.674, 8.94], [0.0, 3.674, 5.747], [3.182, 1.837, 1.277], [3.182, 1.837, 3.193], [4.773, 0.919, 3.831], [4.773, 0.919, 0.639], [3.182, 1.837, 6.386], [3.182, 1.837, 8.302], [4.773, 0.919, 8.94], [4.773, 0.919, 5.747], [1.591, 4.593, 1.277], [1.591, 4.593, 3.193], [3.182, 3.674, 3.831], [3.182, 3.674, 0.639], [1.591, 4.593, 6.386], [1.591, 4.593, 8.302], [3.182, 3.674, 8.94], [3.182, 3.674, 5.747]]}, "structure_after_relaxing": {"cell_A": [[6.364, 0.0, 0.0], [-3.182, 5.511, 0.0], [0.0, 0.0, 10.238]], "symbols": ["Al", "N", "Ga", "N", "Ga", "N", "Ga", "N", "Ga", "N", "Al", "N", "Ga", "N", "Ga", "N", "Ga", "N", "Ga", "N", "Al", "N", "Ga", "N", "Ga", "N", "Ga", "N", "Al", "N", "Ga", "N"], "positions_A": [[-0.002, 1.839, 1.278], [-0.004, 1.877, 3.183], [1.586, 0.923, 3.83], [1.555, 0.938, 0.673], [0.0, 1.843, 6.38], [-0.0, 1.839, 8.323], [1.593, 0.923, 8.95], [1.625, 0.94, 5.781], [-1.59, 4.59, 1.278], [-1.56, 4.571, 3.239], [0.001, 3.669, 3.828], [0.002, 3.634, 0.667], [-1.582, 4.59, 6.378], [-1.586, 4.593, 8.329], [0.007, 3.675, 8.951], [0.037, 3.692, 5.725], [3.183, 1.837, 1.269], [3.184, 1.839, 3.212], [4.776, 0.92, 3.839], [4.809, 0.936, 0.664], [3.184, 1.836, 6.385], [3.182, 1.833, 8.281], [4.771, 0.915, 8.94], [4.74, 0.9, 5.8], [1.589, 4.593, 1.28], [1.558, 4.574, 3.233], [3.179, 3.674, 3.85], [3.179, 3.676, 0.641], [1.586, 4.591, 6.372], [1.585, 4.593, 8.271], [3.175, 3.673, 8.927], [3.148, 3.654, 5.81]]}}, "second_layer": {"material": "In0.25Al0.3125Ga0.4375N", "cell": "one special quasirandom structure of 32 atoms", "unstrained_a_by_Vegards_law_A": 3.247, "mean_strain_in_plane_percent": -2.0, "strain_along_growth_axis_percent": 1.38, "mean_tensile_stress_in_plane_GPa": -8.1, "mean_bond_lengths_A": {"Al–N": 1.895, "Ga–N": 1.948, "In–N": 2.095}, "band_gap_eV": {"HSE06": 2.902, "HSE06 with spin–orbit coupling": 2.904}, "HSE06_valleys_above_conduction_edge_eV": {"Γ": [0.0], "U": [2.21, 2.15, 2.2], "K": [2.82], "M": [3.2, 3.22, 3.21]}, "r2SCAN_splitting_of_top_two_valence_bands_by_strain_and_the_cells_low_symmetry_eV": 0.125, "structure_before_relaxing": {"cell_A": [[6.364, 0.0, 0.0], [-3.182, 5.511, 0.0], [0.0, 0.0, 10.624]], "symbols": ["Ga", "N", "In", "N", "Al", "N", "Ga", "N", "In", "N", "Ga", "N", "Al", "N", "Al", "N", "Ga", "N", "Al", "N", "In", "N", "Ga", "N", "Al", "N", "Ga", "N", "In", "N", "Ga", "N"], "positions_A": [[0.0, 1.837, 1.328], [0.0, 1.837, 3.32], [1.591, 0.919, 3.984], [1.591, 0.919, 0.664], [0.0, 1.837, 6.64], [0.0, 1.837, 8.632], [1.591, 0.919, 9.296], [1.591, 0.919, 5.976], [-1.591, 4.593, 1.328], [-1.591, 4.593, 3.32], [0.0, 3.674, 3.984], [0.0, 3.674, 0.664], [-1.591, 4.593, 6.64], [-1.591, 4.593, 8.632], [0.0, 3.674, 9.296], [0.0, 3.674, 5.976], [3.182, 1.837, 1.328], [3.182, 1.837, 3.32], [4.773, 0.919, 3.984], [4.773, 0.919, 0.664], [3.182, 1.837, 6.64], [3.182, 1.837, 8.632], [4.773, 0.919, 9.296], [4.773, 0.919, 5.976], [1.591, 4.593, 1.328], [1.591, 4.593, 3.32], [3.182, 3.674, 3.984], [3.182, 3.674, 0.664], [1.591, 4.593, 6.64], [1.591, 4.593, 8.632], [3.182, 3.674, 9.296], [3.182, 3.674, 5.976]]}, "structure_after_relaxing": {"cell_A": [[6.364, 0.0, 0.0], [-3.182, 5.511, 0.0], [0.0, 0.0, 10.641]], "symbols": ["Ga", "N", "In", "N", "Al", "N", "Ga", "N", "In", "N", "Ga", "N", "Al", "N", "Al", "N", "Ga", "N", "Al", "N", "In", "N", "Ga", "N", "Al", "N", "Ga", "N", "In", "N", "Ga", "N"], "positions_A": [[-0.004, 1.862, 1.295], [-0.11, 1.886, 3.23], [1.567, 0.948, 4.073], [1.574, 1.028, 0.592], [-0.024, 1.837, 6.669], [-0.04, 1.872, 8.603], [1.557, 0.919, 9.286], [1.478, 0.848, 6.196], [-1.57, 4.586, 1.318], [-1.576, 4.504, 3.398], [-0.006, 3.651, 4.014], [0.127, 3.638, 0.545], [-1.589, 4.564, 6.685], [-1.568, 4.548, 8.636], [-0.003, 3.653, 9.304], [-0.11, 3.596, 5.994], [3.174, 1.844, 1.304], [3.284, 1.864, 3.266], [4.788, 0.933, 3.888], [4.775, 0.869, 0.716], [3.25, 1.841, 6.706], [3.197, 1.832, 8.815], [4.788, 0.914, 9.408], [4.934, 1.0, 5.77], [1.571, 4.571, 1.318], [1.572, 4.619, 3.27], [3.18, 3.673, 3.953], [3.052, 3.652, 0.662], [1.603, 4.619, 6.663], [1.554, 4.585, 8.783], [3.169, 3.678, 9.375], [3.318, 3.749, 5.886]]}}, "superlattice_before_relaxing": {"cell_A": [[6.364, 0.0, 0.0], [-3.182, 5.511, 0.0], [0.0, 0.0, 31.319]], "symbols": ["Al", "N", "Ga", "N", "Ga", "N", "Ga", "N", "Ga", "N", "Al", "N", "Ga", "N", "Ga", "N", "Ga", "N", "Ga", "N", "Al", "N", "Ga", "N", "Ga", "N", "Ga", "N", "Al", "N", "Ga", "N", "Al", "N", "Ga", "N", "Ga", "N", "Al", "N", "Ga", "N", "Ga", "N", "Ga", "N", "Ga", "N", "Ga", "N", "In", "N", "Al", "N", "Ga", "N", "In", "N", "Ga", "N", "Al", "N", "Al", "N", "Ga", "N", "Al", "N", "In", "N", "Ga", "N", "Al", "N", "Ga", "N", "In", "N", "Ga", "N", "Ga", "N", "In", "N", "In", "N", "Ga", "N", "Ga", "N", "Al", "N", "Al", "N", "Ga", "N"], "positions_A": [[-0.002, 1.839, 1.278], [-0.004, 1.877, 3.183], [1.586, 0.923, 3.83], [1.555, 0.938, 0.673], [0.0, 1.843, 6.38], [-0.0, 1.839, 8.323], [1.593, 0.923, 8.95], [1.625, 0.94, 5.781], [-1.59, 4.59, 1.278], [-1.56, 4.571, 3.239], [0.001, 3.669, 3.828], [0.002, 3.634, 0.667], [-1.582, 4.59, 6.378], [-1.586, 4.593, 8.329], [0.007, 3.675, 8.951], [0.037, 3.692, 5.725], [3.183, 1.837, 1.269], [3.184, 1.839, 3.212], [4.776, 0.92, 3.839], [4.809, 0.936, 0.664], [3.184, 1.836, 6.385], [3.182, 1.833, 8.281], [4.771, 0.915, 8.94], [4.74, 0.9, 5.8], [1.589, 4.593, 1.28], [1.558, 4.574, 3.233], [3.179, 3.674, 3.85], [3.179, 3.676, 0.641], [1.586, 4.591, 6.372], [1.585, 4.593, 8.271], [3.175, 3.673, 8.927], [3.148, 3.654, 5.81], [-0.002, 1.839, 11.515], [-0.004, 1.877, 13.421], [1.586, 0.923, 14.068], [1.555, 0.938, 10.91], [-1.59, 4.59, 11.516], [-1.56, 4.571, 13.477], [0.001, 3.669, 14.066], [0.002, 3.634, 10.905], [3.183, 1.837, 11.507], [3.184, 1.839, 13.45], [4.776, 0.92, 14.077], [4.809, 0.936, 10.902], [1.589, 4.593, 11.518], [1.558, 4.574, 13.471], [3.179, 3.674, 14.088], [3.179, 3.676, 10.879], [-0.004, 1.862, 16.652], [-0.11, 1.886, 18.587], [1.567, 0.948, 19.43], [1.574, 1.028, 15.949], [-0.024, 1.837, 22.026], [-0.04, 1.872, 23.96], [1.557, 0.919, 24.643], [1.478, 0.848, 21.552], [-1.57, 4.586, 16.675], [-1.576, 4.504, 18.754], [-0.006, 3.651, 19.371], [0.127, 3.638, 15.901], [-1.589, 4.564, 22.042], [-1.568, 4.548, 23.993], [-0.003, 3.653, 24.661], [-0.11, 3.596, 21.351], [3.174, 1.844, 16.661], [3.284, 1.864, 18.623], [4.788, 0.933, 19.245], [4.775, 0.869, 16.072], [3.25, 1.841, 22.063], [3.197, 1.832, 24.172], [4.788, 0.914, 24.765], [4.934, 1.0, 21.127], [1.571, 4.571, 16.674], [1.572, 4.619, 18.627], [3.18, 3.673, 19.31], [3.052, 3.652, 16.019], [1.603, 4.619, 22.02], [1.554, 4.585, 24.14], [3.169, 3.678, 24.731], [3.318, 3.749, 21.243], [-0.004, 1.862, 27.293], [-0.11, 1.886, 29.228], [1.567, 0.948, 30.071], [1.574, 1.028, 26.59], [-1.57, 4.586, 27.316], [-1.576, 4.504, 29.396], [-0.006, 3.651, 30.012], [0.127, 3.638, 26.543], [3.174, 1.844, 27.303], [3.284, 1.864, 29.264], [4.788, 0.933, 29.886], [4.775, 0.869, 26.714], [1.571, 4.571, 27.316], [1.572, 4.619, 29.268], [3.18, 3.673, 29.951], [3.052, 3.652, 26.661]]}, "superlattice_after_relaxing": {"cell_A": [[6.364, 0.0, 0.0], [-3.182, 5.511, 0.0], [0.0, 0.0, 31.319]], "symbols": ["Al", "N", "Ga", "N", "Ga", "N", "Ga", "N", "Ga", "N", "Al", "N", "Ga", "N", "Ga", "N", "Ga", "N", "Ga", "N", "Al", "N", "Ga", "N", "Ga", "N", "Ga", "N", "Al", "N", "Ga", "N", "Al", "N", "Ga", "N", "Ga", "N", "Al", "N", "Ga", "N", "Ga", "N", "Ga", "N", "Ga", "N", "Ga", "N", "In", "N", "Al", "N", "Ga", "N", "In", "N", "Ga", "N", "Al", "N", "Al", "N", "Ga", "N", "Al", "N", "In", "N", "Ga", "N", "Al", "N", "Ga", "N", "In", "N", "Ga", "N", "Ga", "N", "In", "N", "In", "N", "Ga", "N", "Ga", "N", "Al", "N", "Al", "N", "Ga", "N"], "positions_A": [[-0.033, 1.824, 1.289], [-0.031, 1.872, 3.185], [1.578, 0.914, 3.803], [1.543, 0.925, 0.816], [0.002, 1.84, 6.373], [0.004, 1.841, 8.313], [1.595, 0.923, 8.951], [1.623, 0.937, 5.759], [-1.6, 4.551, 1.279], [-1.568, 4.55, 3.234], [-0.005, 3.662, 3.825], [0.002, 3.607, 0.633], [-1.584, 4.59, 6.369], [-1.585, 4.595, 8.317], [0.005, 3.676, 8.95], [0.038, 3.69, 5.716], [3.201, 1.823, 1.273], [3.191, 1.832, 3.21], [4.767, 0.907, 3.854], [4.805, 0.924, 0.538], [3.178, 1.833, 6.379], [3.18, 1.835, 8.271], [4.772, 0.918, 8.93], [4.737, 0.893, 5.804], [1.579, 4.589, 1.247], [1.549, 4.57, 3.206], [3.169, 3.667, 3.849], [3.159, 3.653, 0.606], [1.583, 4.586, 6.377], [1.586, 4.592, 8.268], [3.179, 3.674, 8.925], [3.142, 3.651, 5.803], [-0.0, 1.844, 11.509], [-0.004, 1.885, 13.406], [1.592, 0.954, 14.063], [1.56, 0.942, 10.91], [-1.584, 4.596, 11.531], [-1.551, 4.582, 13.5], [0.031, 3.673, 14.057], [0.004, 3.641, 10.9], [3.193, 1.842, 11.506], [3.2, 1.847, 13.447], [4.787, 0.925, 14.091], [4.813, 0.944, 10.884], [1.594, 4.604, 11.506], [1.564, 4.593, 13.446], [3.164, 3.681, 14.083], [3.188, 3.682, 10.875], [0.005, 1.874, 16.657], [-0.105, 1.895, 18.598], [1.577, 0.959, 19.428], [1.601, 1.051, 15.997], [-0.02, 1.842, 22.03], [-0.04, 1.871, 23.967], [1.554, 0.916, 24.648], [1.481, 0.852, 21.557], [-1.561, 4.594, 16.669], [-1.567, 4.516, 18.757], [0.002, 3.662, 19.37], [0.153, 3.656, 15.933], [-1.584, 4.57, 22.046], [-1.569, 4.548, 24.002], [-0.006, 3.651, 24.668], [-0.108, 3.6, 21.358], [3.198, 1.861, 16.685], [3.3, 1.877, 18.645], [4.799, 0.944, 19.26], [4.783, 0.883, 16.06], [3.249, 1.846, 22.065], [3.193, 1.83, 24.178], [4.786, 0.912, 24.757], [4.937, 1.004, 21.144], [1.59, 4.59, 16.687], [1.586, 4.634, 18.641], [3.194, 3.687, 19.32], [3.058, 3.659, 16.021], [1.603, 4.62, 22.023], [1.55, 4.58, 24.148], [3.168, 3.677, 24.731], [3.322, 3.755, 21.256], [-0.02, 1.85, 27.298], [-0.14, 1.87, 29.244], [1.571, 0.952, 30.024], [1.565, 1.017, 26.606], [-1.583, 4.573, 27.333], [-1.6, 4.484, 29.426], [0.003, 3.649, 29.99], [0.115, 3.63, 26.556], [3.173, 1.837, 27.29], [3.29, 1.86, 29.251], [4.762, 0.914, 29.913], [4.768, 0.862, 26.705], [1.566, 4.569, 27.306], [1.566, 4.619, 29.255], [3.147, 3.654, 29.963], [3.045, 3.646, 26.661]]}, "run_times": ["r²SCAN+rVV10 relaxation of a strained layer in VASP, 2 runs (32 atoms): 1,285 to 2,069 s each on 16 vCPUs (AMD EPYC).", "r²SCAN and HSE06 levels of a strained layer in VASP, 2 runs (32 atoms): 2,438 to 2,444 s each on 16 vCPUs (AMD EPYC).", "r²SCAN levels of a strained layer, without and with spin–orbit coupling, in VASP, 2 runs (32 atoms): 653 to 875 s each on 16 vCPUs (AMD EPYC, Intel Xeon).", "r²SCAN relaxation of the superlattice in VASP, 2 runs (96 atoms): 2,099 to 3,835 s each on 60 vCPUs (AMD EPYC)."]}